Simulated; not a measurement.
{"formula": "BaMn2P2", "space_group": "I4/mmm", "property": "the elastic constants, and the bulk, shear and Young's moduli", "method": {"name": "small strains, starting from the crystal as relaxed in r²SCAN", "program": "our DFT code", "run_in": "r²SCAN", "as_run": ["Our DFT code strained the relaxed crystal, in r²SCAN."], "in_general": "The cell is strained slightly along each independent direction, its atoms are relaxed, and the elastic constants are read from the stresses, in the ground state's own method and magnetic order. The moduli are Hill's means for a dense polycrystal at 0 K. They say how a perfect crystal gives at first, and nothing of when it yields or breaks. Our DFT code, VASP or ABINIT gives the forces and stresses, and our own scripts fit the constants to them. Outside our DFT code they also relax the atoms, and they correct VASP's stress for its cutoff."}, "notes": ["Our DFT code strained the relaxed crystal, in r²SCAN."], "values": {"bulk_modulus_in_GPa": 55, "shear_modulus_in_GPa": 36, "Young's_modulus_in_GPa": 89}, "structure": {"cell": {"a": 4.036, "c": 13.07}, "sites": [["Ba", "2a", 0, 0, 0], ["Mn", "4d", 0, 0.5, 0.25], ["P", "4e", 0, 0, 0.3544]], "relaxed_in": "r²SCAN", "starting_structure": "a measured one from the Crystallography Open Database"}, "notes_on_the_results": {"notes": ["Elastic constants in GPa (atoms relaxed under strains of about 1%, x along a and y in the plane of a and b): C₁₁ = 126, C₁₂ = 14.1, C₁₃ = 30.8, C₃₃ = 91.3, C₄₄ = 28.3, C₆₆ = 41.1.", "A polycrystal, by Hill's mean: bulk modulus 54.8 GPa, shear modulus 36.2 GPa, Young's modulus 88.9 GPa, Poisson's ratio 0.23."]}, "run_times": {"this_calculation": ["Our DFT code, r²SCAN relaxation in a fixed cell for the elastic constants, 5 runs (5 atoms, 17×17×17 k-mesh, spin-polarised): from 41 s (2 steps) to 5.2 min (5 steps) on 16 vCPUs (AMD EPYC), summing to 16 min."]}}